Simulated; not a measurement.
{"formula": "CsPbBrCl2", "space_group": "P4/mbm", "property": "electric field gradients and quadrupole couplings", "method": {"name": "r²SCAN+rVV10", "program": "dft", "known_error": "In our tests on 74 crystals, 83 quadrupole couplings of various elements lay typically 10% from the measured ones, and within 25% four times in five, though small ones can be far off."}, "notes": ["The gradients are for atoms at rest. Vzz is the tensor's principal value of largest size. A coupling is the size of eQVzz/h, for the isotope's tabulated quadrupole moment Q (Stone, IAEA, INDC(NDS)-0833, 2021).", "Spin–orbit coupling is left out, which can move the gradients at and beside Pb. In our tests it moved some heavy elements' by next to nothing, and Bi's in Bi₂Se₃ by over half.", "We haven't compared a gradient at Pb with measurement, so the known error doesn't cover it.", "The remaining notes are on the crystal's structure and ground state.", "Without spin–orbit coupling, the gap in r²SCAN+rVV10 of a halide of Tl or Pb is typically about 10% too narrow.", "With spin–orbit coupling a gap in r²SCAN+rVV10 is usually too narrow, so it needn't be nearer the real one than the gap without."], "values": {"sites": {"Cs": {"Vzz_1e21_V_per_m2": 5.61, "asymmetry": 0.61, "isotope": "133Cs", "quadrupole_coupling_size_MHz": 0.466, "highest_NQR_line_MHz": 0.096}, "Pb": {"Vzz_1e21_V_per_m2": 0.48, "asymmetry": 0.0}, "Br": {"Vzz_1e21_V_per_m2": 17.8, "asymmetry": 0.0, "isotope": "79Br", "quadrupole_coupling_size_MHz": 133, "highest_NQR_line_MHz": 66.6}, "Cl": {"Vzz_1e21_V_per_m2": 7.86, "asymmetry": 0.09, "Vzz_axis": "at right angles to c", "isotope": "35Cl", "quadrupole_coupling_size_MHz": 15.5, "highest_NQR_line_MHz": 7.78}}}, "structure": {"cell": {"a": 7.732, "c": 5.985}, "sites": [["Cs", "2c", 0, 0.5, 0.5], ["Pb", "2a", 0, 0, 0], ["Br", "2b", 0, 0, 0.5], ["Cl", "4g", 0.178, 0.678, 0]], "relaxed_in": "r²SCAN+rVV10", "starting_structure": "a calculated one, made by putting other elements into a structure from the Materials Project or the Crystallography Open Database and relaxing it with the learned potential PET-OMat"}, "ground_state": {"method": "r²SCAN+rVV10", "program": "dft", "energy_above_hull_meV_per_atom": 11, "magnetic_order": "none"}, "notes_on_the_results": {"notes": ["Among the atoms of Cl, Vzz lies along 2 different directions.", "By Löwdin's projections, Cl's p orbital along the axis of Vzz holds 1.72 electrons, and the two across it 1.88 each on average. These counts move charge from anions to cations, so they compare only between sites with like neighbours, and to about 0.03 electron. In our tests an imbalance of under 0.2 electron followed the gradient poorly."]}, "run_times": {"this_property": ["r²SCAN+rVV10 single point with electric field gradients (10 atoms, 175 k-points): 21 s on 4 vCPUs (Intel Xeon).", "r²SCAN+rVV10 single point (10 atoms, 175 k-points): 32 s on 4 vCPUs (Intel Xeon).", "Together these used 3.5 vCPU-minutes."]}}